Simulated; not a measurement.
{"formula": "BiInSeS2", "space_group": "P2_1/m", "property": "Seebeck coefficient against doping and temperature", "of": {"carriers": "holes"}, "method": {"name": "Boltzmann equation at a constant relaxation time, on HSE06's bands with spin–orbit coupling, as our own script fitted them to its levels and r²SCAN's", "program": "The DFT code and BoltzTraP2 26.3.1", "known_error": "In our only tests with gaps over 1 eV in r²SCAN, on three oxides and TiCoSb, whose gaps reach 2.2 eV, it fell short of all 14 measured coefficients, typically by a third. Our checks add no k-points between the lines that a note describes, so a value can occasionally be off by several times what they show, above all where many bands cross near an edge, as in a supercell."}, "notes": ["Each mass is that of one parabolic band with as many holes and the same conductivity or Seebeck coefficient.", "The values without an axis are for grains of all orientations side by side. In so low a symmetry the axes are the conductivity's principal ones, which are found anew at each doping and temperature.", "While one sign of carrier conducts, the coefficient depends on how the relaxation time changes with energy, and not on its length. The second set of values has scattering in proportion to the density of states, which in doped crystals missed measurements by more, nearly always falling short, and sometimes had the wrong sign.", "Doping only moves the Fermi level in the static crystal's bands, which is crude at 10²¹ per cm³. Phonon drag and polarons are left out, and whether the crystal can be so doped or so heated isn't calculated.", "The remaining notes are on the crystal's structure and ground state.", "Without spin–orbit coupling, the gap in r²SCAN+rVV10 of a compound of Pb, Bi or Po can be far wider than the real one, as it is in PbTe and Bi₂Te₃.", "With spin–orbit coupling a gap in r²SCAN+rVV10 is usually too narrow, so it needn't be nearer the real one than the gap without."], "caution": "Some of these results are doubtful; see the notes after them.", "structure": {"cell": {"a": 6.609, "b": 3.978, "c": 9.954, "beta": 92.11}, "sites": [["Bi", "2e", 0.1137, 0.25, 0.3564], ["In", "2e", 0.7354, 0.25, 0.9876], ["Se", "2e", 0.0738, 0.25, 0.8434], ["S", "2e", 0.4312, 0.25, 0.145], ["S", "2e", 0.7561, 0.25, 0.4747]], "relaxed_in": "r²SCAN+rVV10", "starting_structure": "a calculated one, made by putting other elements into a structure from the Materials Project or the Crystallography Open Database and relaxing it with the learned potential PET-OMat"}, "values": {"net_doping_per_cm3": [1e+18, 1e+19, 1e+20, 1e+21], "seebeck_coefficient_microvolt_per_K": {"300 K": [687, 489, 292, 105], "600 K": [750, 552, 354, 158], "900 K": [772, 585, 387, 190]}, "seebeck_coefficient_with_scattering_by_density_of_states_microvolt_per_K": {"300 K": [652, 454, 263, 106], "600 K": [742, 544, 347, 158], "900 K": [619, 576, 380, 182]}, "seebeck_coefficient_by_axis_microvolt_per_K": {"best conducting": {"300 K": [684, 485, 289, 104], "600 K": [760, 561, 363, 171], "900 K": [776, 596, 398, 201]}, "second": {"300 K": [693, 495, 297, 112], "600 K": [743, 545, 346, 146], "900 K": [764, 570, 372, 171]}, "third": {"300 K": [682, 483, 286, 91], "600 K": [742, 544, 345, 152], "900 K": [782, 589, 391, 199]}}, "conductivity_over_relaxation_time_1e18_per_ohm_m_s": {"300 K": [0.025, 0.25, 2.4, 21], "600 K": [0.021, 0.21, 2.0, 19], "900 K": [0.019, 0.19, 1.8, 17]}, "conductivity_over_relaxation_time_by_axis_1e18_per_ohm_m_s": {"best conducting": {"300 K": [0.031, 0.31, 3.0, 27], "600 K": [0.027, 0.27, 2.6, 25], "900 K": [0.025, 0.25, 2.5, 24]}, "second": {"300 K": [0.03, 0.3, 3.0, 26], "600 K": [0.025, 0.25, 2.5, 23], "900 K": [0.021, 0.21, 2.1, 19]}, "third": {"300 K": [0.013, 0.13, 1.3, 11], "600 K": [0.01, 0.1, 1.0, 9.1], "900 K": [0.0092, 0.091, 0.91, 8.5]}}, "undoped_seebeck_coefficient_microvolt_per_K": {"900 K": -288}, "undoped_seebeck_coefficient_with_scattering_by_density_of_states_microvolt_per_K": {"900 K": -701}, "undoped_seebeck_coefficient_by_axis_microvolt_per_K": {"best conducting": {"900 K": -458}, "second": {"900 K": 27}, "third": {"900 K": 48}}, "undoped_conductivity_over_relaxation_time_1e18_per_ohm_m_s": {"900 K": 0.0032}, "undoped_conductivity_over_relaxation_time_by_axis_1e18_per_ohm_m_s": {"best conducting": {"900 K": 0.0063}, "second": {"900 K": 0.0023}, "third": {"900 K": 0.001}}, "undoped_carriers_of_each_sign_per_cm3": {"900 K": 5e+16}, "fermi_level_below_the_valence_band_top_eV": {"300 K": [-0.14, -0.08, -0.02, 0.06], "600 K": [-0.34, -0.22, -0.1, 0.04], "900 K": [-0.55, -0.37, -0.19, 0.01]}, "conductivity_mass_in_electron_masses": {"300 K": [1.1, 1.1, 1.2, 1.3], "600 K": [1.4, 1.4, 1.4, 1.5], "900 K": [1.5, 1.5, 1.5, 1.6]}, "seebeck_mass_in_electron_masses": {"300 K": [4.5, 4.5, 4.4, 3.8], "600 K": [3.6, 3.6, 3.6, 3.3], "900 K": [3.2, 3.2, 3.1, 2.9]}, "highest_power_factor_over_relaxation_time_1e10_W_per_m_K2_s": {"300 K": 29, "600 K": 48, "900 K": 63}, "doping_at_that_power_factor_per_cm3": {"300 K": 4e+20, "600 K": 8e+20, "900 K": 1e+21}, "seebeck_coefficient_at_that_power_factor_microvolt_per_K": {"300 K": 174, "600 K": 180, "900 K": 190}, "gap_of_these_bands_eV": 1.35}, "ground_state": {"method": "r²SCAN+rVV10", "program": "dft", "energy_above_hull_meV_per_atom": 46, "magnetic_order": "none"}, "notes_on_the_results": {"notes": ["The bands are r²SCAN's, corrected by a fit to HSE06's own levels at 38 k-points. Near the edges the fit misses a point that is left out of it by about 4 meV, on average.", "The bands have a gap of 1.35 eV, against a gap of 1.08 eV in r²SCAN with spin–orbit coupling.", "Within 0.3 eV of their top, the valence bands have maxima at a point near k = (0.28, 0, −0.5) (2 valleys), at a point near k = (0.47, 0.19, −0.47) (2 valleys, 0.01 eV lower), at a point near k = (0.15, 0.25, 0.47) (4 valleys, 0.01 eV lower) and at a point near k = (0, 0.22, 0.5) (2 valleys, 0.17 eV lower). Here k is in the reciprocal axes of the conventional cell. Valleys with a barrier of under 15 meV between them count as one. Where two bands cross, the interpolation can make the crossing look like a valley.", "The sums count the calculated bands' states within 1.2 eV of the band edges, with BoltzTraP2's limit on the Fermi function's argument (fd._FD_XMAX) set to 60. For the second set, our script finds the mean squared velocity at each energy in bins of 0.005 meV, on up to eight randomly shifted k-meshes.", "BoltzTraP2 interpolated the bands from 1,394 k-points that symmetry leaves distinct, and misses further points near the edges by about 1 meV. The crystal's lattice planes lie up to 9.9 Å apart, so each k-point near a band edge was put on a line of 12 across the zone, at right angles to those planes. As a check, the sums were repeated with lines of half as many, and with a Fourier series that is smoother from one line to the next, each time with other random shifts. That changes the given tables of Seebeck coefficients and conductivities by 4% or less, with a coefficient's size taken as at least 86 μV/K and at most 500.", "The undoped crystal's own electrons and holes change the coefficient by 10 μV/K or more up to 10¹⁸ per cm³ at 900 K, and the second set's often at heavier doping and lower temperature too. Those values hang on the gap, and on giving electrons and holes the same relaxation time.", "The undoped values hang on the gap, and the coefficient above all on the assumption that electrons and holes have the same relaxation time. At 900 K they hold only for a perfect crystal, since a real one's defects can outnumber so few carriers. At 300 and 600 K so few carriers cross the gap that they aren't given.", "The highest power factor is sought among the dopings of 10¹⁷ to 10²¹ per cm³ that give the coefficient the carriers' own sign, and leave the Fermi level within 0.5 eV of the gap. At 900 K it is still rising at one of those limits."]}, "run_times": {"this_property": ["r²SCAN single point, 2 runs (10 atoms): 8 s (36 k-points) and 15 s (150 k-points) on 4 vCPUs (AMD EPYC).", "r²SCAN single point with band energies (10 atoms, 36 k-points, bands at 102 k-points): 10 s on 16 vCPUs (AMD EPYC).", "r²SCAN single point with band energies, 3 runs (10 atoms, 36 k-points): from 11 s (bands at 20 k-points) to 14 s (bands at 35 k-points) on 4 vCPUs (AMD EPYC), summing to 39 s.", "r²SCAN+SOC single point with band energies, 8 runs (10 atoms, 36 k-points): from 8 s (bands at 8 k-points) to 45 s (bands at 88 k-points) on 16 vCPUs, summing to 3.3 min.", "Gaussian-process model of a hybrid's correction to the bands, 3 runs: 2 to 4 s each on 4 vCPUs (AMD EPYC), summing to 9 s.", "HSE06+SOC single point with band energies, 2 runs (10 atoms, 18 k-points, light settings): 73 s (bands at 12 k-points) and 3.8 min (bands at 18 k-points) on 16 vCPUs.", "r²SCAN+SOC single point with band energies, 7 runs (10 atoms, 36 k-points): from 56 s to 3.0 min (both of those: bands at 124 k-points) on 16 vCPUs (Intel Xeon), summing to 11 min.", "BoltzTraP2, band interpolation and Boltzmann transport, 3 runs (10 atoms, 11 bands): from 17 s to 24 s (both of those: 1,394 irreducible k-points) on 4 vCPUs (Intel Xeon), summing to 59 s.", "BoltzTraP2, band interpolation and search for valleys (10 atoms, 11 bands, 531 irreducible k-points): 6 s on 4 vCPUs (Intel Xeon).", "Together these used 5.4 vCPU-hours."]}}